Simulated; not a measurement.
{"material": "Ti₂N on GaN(000-1)", "family": "contacts to nitride semiconductors", "design": {"semiconductor": "GaN", "face": "(000-1)", "contact": "Ti2N"}, "name": "Ti₂N on GaN(000-1)", "semiconductor": "GaN", "semiconductor_face": "(000-1)", "contact": "Ti2N", "contact_structure": "relaxed from COD 1100031", "contact_space_group": "P4_2/mnm", "spin": "none, so any magnetic order is left out", "terminating_element": null, "segregated_element": null, "method": "Periodic cells of alternating semiconductor and contact, each with two interfaces and its own orientation of the contact, which takes the strain. The learned potential PET-MAD chose each cell's endings and arrangement. Our DFT code then relaxed all but the semiconductor's middle in r²SCAN (PAW, 480 eV). A barrier joins r²SCAN's Fermi level to the bulk's HSE06 band edges through the electrostatic potential in that middle, with spin–orbit coupling in the valence edge. It is the named face's, and the interface energy is the mean of that face's and the opposite one's. The interface energy is against the bulk semiconductor and the strained contact, whose strain energy is the learned potential's, at the chemical potentials given, which are in the middle of any range that is left free, and against the pure element for any added atoms. That with no reservoir has each cell at the potentials that favour it least, of those that the two crystals allow. A relaxation has settled once its forces are under 0.12 eV/Å and the next step promises under 0.03 eV, or once they are under 0.35 eV/Å and two steps have gained under 0.03 eV.", "check_against_measurements": {"summary": "This method failed its comparison with measurements on such contacts. Against published electron barriers of 13 contacts on GaN and AlN, it was 1.16 eV off (root mean square), though studies of n-type and p-type layers differ by more than that among themselves. Within one study, the difference between two contacts was 1.00 eV off, which is worse than the 0.42 eV of predicting none. AlGaN₂, BN, most compounds and interface energies are unchecked. That comparison came before the search was made to favour stoichiometric faces, and a rerun of most of its cases was still worse than predicting none. The calculated gaps of GaN and AlN are 3.15 and 5.61 eV, against a measured 3.43 (Liu et al., MRS Proceedings) and 6.02 (Physical Review B 82, 075208, 2010). So these values are this method's, and aren't known to be a real contact's.", "properties": {}}, "notes": ["on this polar face the barrier is rough, as the potential's slope in the semiconductor's middle is followed in a straight line to the face", "every interface is clean and at 0 K; the search lets the outer 3 to 4 Å of each crystal mix, which for a reactive metal can take up most or all of the contact, as that may be only 11 Å thick", "the search is short and can miss the lowest arrangement, and the barriers have no image lowering or band bending", "the k-mesh is shifted to leave out the zone's centre, so states at a band's very edge aren't sampled; a negative barrier means that the Fermi level lies in the band, and its size is rough", "VASP supplied the band edges' small steps from the k-mesh to the true extrema, and the spin–orbit shift", "the search could add or remove outer atoms, so the element that meets the contact needn't be the one that usually ends this face"], "caution": "Some of these results are doubtful; see the notes after them.", "electron_barrier_eV": 1.09, "hole_barrier_eV": 2.07, "hse06_band_gap_eV": 3.15, "interface_energy_J_per_m2": -0.35, "interface_energy_with_no_reservoir_J_per_m2": 0.41, "values_are": "means over the cells", "cells_without_a_result": 0, "barrier_standard_error_eV": 0.42, "barrier_standard_error_is": "from these cells' scatter", "chemical_potentials_against_the_elements_eV": {"Ga": -0.65, "N": -0.65, "Ti": -1.88}, "cells": [{"contact_face": "(111)", "contact_strains_percent": [0.5, -4.8], "area_angstrom2": 61.6, "formula": "Ga62N96Ti48", "electron_barrier_eV": 1.51, "hole_barrier_eV": 1.65, "interface_energy_J_per_m2": -0.4, "rough_electron_barrier_at_the_opposite_face_eV": 0.51, "k_mesh": [6, 2, 1], "largest_force_eV_per_angstrom": 0.047, "relaxation_settled": true, "thickest_mixed_layer_angstrom": 2.6, "contact_atoms": 71, "contact_atoms_over_3.6_angstrom_from_the_semiconductors": 22, "structure_from_the_learned_potential": {"lattice_angstrom": [[4.783, 2.761, 0.0], [-7.971, 8.284, 0.0], [-0.856, 0.419, 37.928]], "species": ["Ti", "N", "Ti", "Ti", "Ti", "N", "N", "N", "Ti", "Ti", "Ti", "Ti", "N", "N", "N", "Ti", "Ti", "N", "Ti", "Ti", "Ti", "N", "N", "Ti", "N", "Ti", "Ti", "N", "N", "N", "N", "Ga", "Ga", "Ga", "Ga", "Ga", "N", "N", "N", "Ga", "Ga", "N", "N", "N", "N", "Ga", "Ga", "Ga", "Ga", "Ga", "Ga", "Ga", "N", "N", "N", "N", "N", "N", "N", "Ga", "Ga", "Ga", "Ga", "Ga", "Ga", "Ga", "N", "N", "N", "N", "N", "N", "N", "Ga", "Ga", "Ga", "Ga", "Ga", "Ga", "Ga", "N", "N", "N", "N", "N", "N", "N", "Ga", "Ga", "Ga", "Ga", "Ga", "Ga", "Ga", "N", "N", "N", "N", "N", "N", "N", "Ga", "Ga", "Ga", "Ga", "Ga", "Ga", "Ga", "N", "N", "N", "N", "N", "N", "N", "Ga", "Ga", "Ga", "Ga", "Ga", "Ga", "Ga", "N", "N", "N", "N", "N", "N", "N", "Ga", "Ga", "Ga", "Ga", "Ga", "Ga", "Ga", "N", "N", "N", "N", "N", "N", "N", "Ga", "Ga", "Ga", "Ga", "Ga", "Ga", "N", "N", "N", "N", "N", "N", "N", "Ti", "Ti", "Ti", "Ti", "Ti", "Ti", "N", "N", "N", "Ti", "Ti", "N", "N", "N", "Ti", "Ti", "Ti", "Ti", "N", "N", "Ti", "Ti", "Ti", "Ti", "N", "N", "Ti", "Ti", "Ti", "Ti", "N", "N", "Ti", "Ti", "Ti", "Ti", "N", "N", "Ti", "Ti", "Ti", "Ti", "N", "N", "Ti", "Ti", "Ti", "Ti", "N", "N"], "cartesian_positions_angstrom": [[-0.73, 8.161, -16.201], [-0.183, 0.836, -16.112], [0.864, 2.581, -16.188], [-6.292, 8.147, -16.133], [0.134, 5.363, -16.143], [-2.485, 9.144, -15.991], [-0.872, 3.622, -15.985], [-1.647, 6.4, -15.97], [2.912, 4.673, -15.877], [-2.596, 4.629, -15.838], [-4.224, 10.119, -15.843], [-3.452, 7.417, -15.828], [1.225, 4.158, -14.856], [-5.193, 6.944, -14.848], [1.973, 1.411, -14.84], [-0.482, 3.743, -13.76], [-2.076, 9.227, -13.743], [-2.396, 4.699, -13.707], [-1.367, 6.451, -13.742], [2.379, 2.988, -13.653], [-4.103, 5.754, -13.646], [-3.84, 10.268, -13.543], [-1.444, 1.987, -13.542], [1.564, 5.694, -13.606], [-3.111, 7.485, -13.58], [-4.845, 8.515, -13.609], [0.352, 0.998, -13.637], [-0.035, 5.374, -12.61], [-0.805, 8.066, -12.558], [0.929, 2.598, -12.497], [-6.314, 8.071, -12.357], [-7.787, 8.244, -10.796], [-1.534, 8.247, -10.794], [-0.032, 5.495, -10.732], [1.532, 2.745, -10.683], [-4.911, 8.286, -10.688], [3.242, 3.621, -10.23], [-3.192, 3.653, -10.106], [-3.198, 9.151, -10.236], [-1.549, 2.736, -10.492], [-3.209, 5.533, -10.389], [-4.805, 6.466, -10.02], [-1.59, 6.438, -10.062], [-0.008, 3.709, -9.986], [1.59, 0.97, -9.936], [3.208, 3.639, -8.117], [-3.195, 9.189, -8.163], [-1.581, 6.456, -8.064], [0.01, 3.69, -8.031], [1.59, 0.932, -8.024], [-4.807, 6.465, -8.041], [-3.193, 3.658, -8.038], [-1.591, 2.729, -7.498], [-3.19, 5.516, -7.498], [-4.77, 8.296, -7.464], [-3.191, 11.014, -7.491], [1.608, 2.78, -7.454], [-1.613, 8.29, -7.484], [-0.006, 5.53, -7.45], [-4.773, 8.29, -5.493], [-3.189, 5.523, -5.498], [-1.604, 8.29, -5.5], [-1.591, 2.747, -5.498], [-0.004, 5.526, -5.477], [-0.001, -0.011, -5.506], [1.602, 2.766, -5.484], [-6.38, 9.201, -4.892], [-4.785, 6.441, -4.892], [-3.187, 9.205, -4.876], [-3.183, 3.68, -4.891], [-1.6, 6.447, -4.887], [3.196, 3.678, -4.881], [-0.004, 3.679, -4.887], [-6.377, 9.204, -2.917], [-4.783, 6.443, -2.917], [-3.188, 9.204, -2.917], [-3.188, 3.682, -2.917], [-1.594, 6.443, -2.917], [3.188, 3.682, -2.917], [0.0, 3.682, -2.917], [-4.783, 8.284, -2.277], [-3.188, 5.522, -2.277], [-1.594, 8.284, -2.277], [-1.594, 2.761, -2.277], [0.0, 5.522, -2.277], [0.0, 0.0, -2.277], [1.594, 2.761, -2.277], [-4.783, 8.284, -0.32], [-3.188, 5.522, -0.32], [-1.594, 8.284, -0.32], [-1.594, 2.761, -0.32], [0.0, 5.522, -0.32], [0.0, 0.0, -0.32], [1.594, 2.761, -0.32], [-6.377, 9.204, 0.32], [-4.783, 6.443, 0.32], [-3.188, 9.204, 0.32], [-3.188, 3.682, 0.32], [-1.594, 6.443, 0.32], [3.188, 3.682, 0.32], [0.0, 3.682, 0.32], [-6.377, 9.204, 2.277], [-4.783, 6.443, 2.277], [-3.188, 9.204, 2.277], [-3.188, 3.682, 2.277], [-1.594, 6.443, 2.277], [3.188, 3.682, 2.277], [0.0, 3.682, 2.277], [-4.783, 8.284, 2.917], [-3.188, 5.522, 2.917], [-1.594, 8.284, 2.917], [-1.594, 2.761, 2.917], [0.0, 5.522, 2.917], [0.0, 0.0, 2.917], [1.594, 2.761, 2.917], [-4.788, 8.288, 4.862], [-3.188, 5.522, 4.864], [-1.6, 8.287, 4.876], [-1.586, 2.766, 4.863], [0.001, 5.518, 4.862], [0.002, 0.009, 4.87], [1.601, 2.764, 4.884], [-6.372, 9.19, 5.499], [-4.778, 6.446, 5.514], [-3.199, 9.204, 5.525], [-3.192, 3.684, 5.512], [-1.594, 6.438, 5.514], [3.202, 3.699, 5.496], [-0.008, 3.693, 5.492], [-4.784, 6.455, 7.453], [-1.586, 6.409, 7.455], [-3.182, 3.68, 7.45], [0.069, 3.646, 7.452], [1.596, 0.993, 7.464], [-3.218, 9.215, 7.471], [3.139, 3.688, 7.459], [1.613, 2.77, 8.028], [-1.6, 8.268, 8.045], [0.003, 0.037, 8.078], [-3.198, 5.516, 8.123], [-1.574, 2.802, 8.098], [0.016, 5.502, 8.119], [-4.826, 8.279, 8.161], [-1.599, 8.262, 9.937], [4.646, 2.761, 9.95], [-1.549, 2.798, 9.995], [0.082, 5.431, 10.028], [-3.175, 5.455, 10.06], [-4.823, 8.246, 10.1], [-3.203, 9.234, 10.537], [-1.556, 6.422, 10.662], [-4.806, 6.368, 10.714], [-3.167, 3.612, 10.779], [3.337, 3.876, 10.807], [0.01, 3.666, 11.005], [-6.462, 8.779, 11.311], [1.985, 3.532, 12.271], [-0.06, 1.507, 12.295], [-2.597, 9.762, 12.451], [-1.835, 6.991, 12.589], [-0.948, 4.313, 12.577], [-4.524, 6.332, 12.718], [-2.85, 5.327, 12.853], [-3.606, 8.004, 12.823], [3.732, 2.533, 12.853], [1.191, 6.33, 12.849], [-5.271, 9.112, 12.923], [-0.59, 5.875, 13.753], [0.149, 3.07, 13.728], [-1.355, 8.641, 13.845], [-2.379, 5.354, 14.851], [3.922, 2.608, 14.812], [-1.604, 2.564, 14.742], [-3.203, 8.157, 14.841], [-3.3, 3.618, 15.072], [-5.046, 9.138, 15.004], [-0.426, 7.362, 15.152], [1.11, 1.886, 15.082], [0.402, 4.634, 15.124], [-6.01, 7.388, 15.219], [-0.618, 1.414, 16.127], [-2.183, 6.935, 16.173], [-3.205, 3.66, 17.097], [-4.849, 9.198, 17.072], [2.405, 3.669, 17.111], [-3.958, 6.445, 17.131], [0.593, 4.673, 17.262], [-5.8, 7.438, 17.291], [-1.217, 5.692, 17.485], [-7.626, 8.454, 17.458], [-0.393, 2.935, 17.488], [-1.977, 8.45, 17.545], [3.374, 2.428, 18.439], [-2.981, 5.214, 18.46], [0.778, 4.722, 19.361], [-5.608, 7.499, 19.368], [1.605, 1.98, 19.419], [0.036, 7.514, 19.434], [-0.201, 2.987, 19.604], [-1.787, 8.515, 19.632], [-2.014, 3.993, 19.826], [-3.627, 9.504, 19.827], [-1.183, 1.229, 19.774], [-2.747, 6.749, 19.826], [-5.478, 8.996, 20.705], [0.92, 6.241, 20.694]]}, "structure_relaxed_in_r2scan": {"lattice_angstrom": [[4.783, 2.761, 0.0], [-7.971, 8.284, 0.0], [-0.779, 0.368, 37.956]], "species": ["Ti", "N", "Ti", "Ti", "Ti", "N", "N", "N", "Ti", "Ti", "Ti", "Ti", "N", "N", "N", "Ti", "Ti", "N", "Ti", "Ti", "Ti", "N", "N", "Ti", "N", "Ti", "Ti", "N", "N", "N", "N", "Ga", "Ga", "Ga", "Ga", "Ga", "N", "N", "N", "Ga", "Ga", "N", "N", "N", "N", "Ga", "Ga", "Ga", "Ga", "Ga", "Ga", "Ga", "N", "N", "N", "N", "N", "N", "N", "Ga", "Ga", "Ga", "Ga", "Ga", "Ga", "Ga", "N", "N", "N", "N", "N", "N", "N", "Ga", "Ga", "Ga", "Ga", "Ga", "Ga", "Ga", "N", "N", "N", "N", "N", "N", "N", "Ga", "Ga", "Ga", "Ga", "Ga", "Ga", "Ga", "N", "N", "N", "N", "N", "N", "N", "Ga", "Ga", "Ga", "Ga", "Ga", "Ga", "Ga", "N", "N", "N", "N", "N", "N", "N", "Ga", "Ga", "Ga", "Ga", "Ga", "Ga", "Ga", "N", "N", "N", "N", "N", "N", "N", "Ga", "Ga", "Ga", "Ga", "Ga", "Ga", "Ga", "N", "N", "N", "N", "N", "N", "N", "Ga", "Ga", "Ga", "Ga", "Ga", "Ga", "N", "N", "N", "N", "N", "N", "N", "Ti", "Ti", "Ti", "Ti", "Ti", "Ti", "N", "N", "N", "Ti", "Ti", "N", "N", "N", "Ti", "Ti", "Ti", "Ti", "N", "N", "Ti", "Ti", "Ti", "Ti", "N", "N", "Ti", "Ti", "Ti", "Ti", "N", "N", "Ti", "Ti", "Ti", "Ti", "N", "N", "Ti", "Ti", "Ti", "Ti", "N", "N", "Ti", "Ti", "Ti", "Ti", "N", "N"], "cartesian_positions_angstrom": [[-0.753, 8.185, -16.226], [-0.161, 0.862, -16.093], [0.866, 2.604, -16.208], [-6.28, 8.158, -16.154], [0.13, 5.378, -16.157], [-2.493, 9.159, -16.048], [-0.858, 3.638, -16.018], [-1.638, 6.415, -16.002], [2.925, 4.689, -15.944], [-2.57, 4.648, -15.862], [-4.207, 10.136, -15.884], [-3.442, 7.398, -15.848], [1.263, 4.185, -14.892], [-5.193, 6.923, -14.861], [2.008, 1.433, -14.867], [-0.463, 3.761, -13.762], [-2.058, 9.218, -13.73], [-2.367, 4.681, -13.794], [-1.371, 6.448, -13.746], [2.396, 3.01, -13.667], [-4.038, 5.762, -13.486], [-3.829, 10.279, -13.522], [-1.436, 2.008, -13.46], [1.587, 5.694, -13.586], [-3.117, 7.505, -13.688], [-4.865, 8.528, -13.635], [0.352, 1.018, -13.674], [-0.018, 5.382, -12.598], [-0.919, 8.078, -12.572], [0.956, 2.626, -12.524], [-6.282, 8.099, -12.385], [-7.802, 8.23, -10.774], [-1.513, 8.223, -10.743], [-0.025, 5.52, -10.7], [1.523, 2.744, -10.693], [-4.913, 8.258, -10.66], [3.235, 3.618, -10.195], [-3.183, 3.684, -10.103], [-3.201, 9.15, -10.207], [-1.573, 2.748, -10.483], [-3.204, 5.602, -10.873], [-4.806, 6.463, -10.001], [-1.594, 6.426, -10.034], [-0.006, 3.7, -9.988], [1.579, 0.972, -9.935], [3.205, 3.646, -8.13], [-3.189, 9.18, -8.163], [-1.608, 6.438, -8.108], [0.007, 3.7, -8.045], [1.593, 0.928, -8.03], [-4.788, 6.44, -8.085], [-3.202, 3.698, -8.114], [-1.599, 2.739, -7.496], [-3.192, 5.516, -7.452], [-4.77, 8.289, -7.456], [-3.194, 11.015, -7.48], [1.607, 2.779, -7.447], [-1.612, 8.282, -7.47], [-0.002, 5.538, -7.452], [-4.773, 8.282, -5.504], [-3.188, 5.519, -5.503], [-1.602, 8.284, -5.514], [-1.599, 2.752, -5.517], [-0.002, 5.531, -5.5], [-0.005, -0.014, -5.511], [1.599, 2.767, -5.492], [-6.38, 9.201, -4.884], [-4.786, 6.439, -4.876], [-3.188, 9.203, -4.867], [-3.184, 3.677, -4.873], [-1.597, 6.445, -4.872], [3.195, 3.68, -4.873], [-0.006, 3.681, -4.881], [-6.377, 9.204, -2.917], [-4.783, 6.443, -2.917], [-3.188, 9.204, -2.917], [-3.188, 3.682, -2.917], [-1.594, 6.443, -2.917], [3.188, 3.682, -2.917], [0.0, 3.682, -2.917], [-4.783, 8.284, -2.277], [-3.188, 5.522, -2.277], [-1.594, 8.284, -2.277], [-1.594, 2.761, -2.277], [0.0, 5.522, -2.277], [0.0, 0.0, -2.277], [1.594, 2.761, -2.277], [-4.783, 8.284, -0.32], [-3.188, 5.522, -0.32], [-1.594, 8.284, -0.32], [-1.594, 2.761, -0.32], [0.0, 5.522, -0.32], [0.0, 0.0, -0.32], [1.594, 2.761, -0.32], [-6.377, 9.204, 0.32], [-4.783, 6.443, 0.32], [-3.188, 9.204, 0.32], [-3.188, 3.682, 0.32], [-1.594, 6.443, 0.32], [3.188, 3.682, 0.32], [0.0, 3.682, 0.32], [-6.377, 9.204, 2.277], [-4.783, 6.443, 2.277], [-3.188, 9.204, 2.277], [-3.188, 3.682, 2.277], [-1.594, 6.443, 2.277], [3.188, 3.682, 2.277], [0.0, 3.682, 2.277], [-4.783, 8.284, 2.917], [-3.188, 5.522, 2.917], [-1.594, 8.284, 2.917], [-1.594, 2.761, 2.917], [0.0, 5.522, 2.917], [0.0, 0.0, 2.917], [1.594, 2.761, 2.917], [-4.793, 8.286, 4.869], [-3.191, 5.519, 4.87], [-1.604, 8.284, 4.884], [-1.588, 2.762, 4.869], [-0.0, 5.515, 4.866], [-0.003, 0.005, 4.877], [1.598, 2.76, 4.89], [-6.377, 9.188, 5.496], [-4.782, 6.443, 5.51], [-3.204, 9.201, 5.526], [-3.194, 3.682, 5.506], [-1.596, 6.436, 5.508], [3.198, 3.695, 5.494], [-0.008, 3.69, 5.485], [-4.789, 6.452, 7.456], [-1.584, 6.404, 7.455], [-3.18, 3.676, 7.451], [0.063, 3.642, 7.455], [1.584, 0.983, 7.474], [-3.229, 9.212, 7.482], [3.137, 3.682, 7.472], [1.607, 2.763, 8.028], [-1.604, 8.263, 8.037], [-0.005, 0.025, 8.089], [-3.197, 5.518, 8.111], [-1.576, 2.796, 8.089], [0.017, 5.501, 8.11], [-4.832, 8.272, 8.16], [-1.613, 8.261, 9.935], [4.617, 2.743, 9.981], [-1.549, 2.789, 10.005], [0.118, 5.42, 10.036], [-3.181, 5.452, 10.056], [-4.853, 8.238, 10.118], [-3.219, 9.196, 10.545], [-1.537, 6.411, 10.664], [-4.817, 6.349, 10.709], [-3.152, 3.637, 10.763], [3.304, 3.868, 10.813], [0.008, 3.673, 10.999], [-6.5, 8.71, 11.358], [1.903, 3.505, 12.349], [-0.149, 1.518, 12.3], [-2.637, 9.796, 12.465], [-1.892, 7.016, 12.534], [-0.981, 4.365, 12.539], [-4.538, 6.352, 12.696], [-2.862, 5.363, 12.868], [-3.623, 8.016, 12.866], [3.685, 2.514, 12.822], [1.202, 6.321, 12.868], [-5.298, 9.12, 12.936], [-0.597, 5.916, 13.741], [0.118, 3.094, 13.692], [-1.368, 8.685, 13.811], [-2.394, 5.392, 14.85], [3.843, 2.675, 14.79], [-1.594, 2.628, 14.752], [-3.181, 8.257, 14.897], [-3.314, 3.651, 15.046], [-5.057, 9.173, 14.997], [-0.438, 7.392, 15.124], [1.089, 1.898, 15.051], [0.439, 4.644, 15.108], [-5.976, 7.401, 15.222], [-0.599, 1.432, 16.122], [-2.151, 6.954, 16.157], [-3.242, 3.698, 17.081], [-4.899, 9.238, 17.066], [2.462, 3.737, 17.152], [-3.899, 6.508, 17.165], [0.626, 4.68, 17.246], [-5.761, 7.442, 17.281], [-1.204, 5.655, 17.448], [-7.618, 8.399, 17.406], [-0.279, 2.915, 17.488], [-1.866, 8.433, 17.533], [3.424, 2.432, 18.438], [-2.928, 5.207, 18.452], [0.791, 4.738, 19.339], [-5.573, 7.498, 19.344], [1.691, 1.989, 19.438], [0.124, 7.528, 19.45], [-0.127, 2.967, 19.608], [-1.719, 8.497, 19.632], [-1.959, 3.928, 19.77], [-3.574, 9.433, 19.781], [-1.064, 1.195, 19.782], [-2.627, 6.716, 19.824], [-5.396, 8.954, 20.71], [1.003, 6.227, 20.709]]}}, {"contact_face": "(210)", "contact_strains_percent": [5.5, 0.1], "area_angstrom2": 70.4, "formula": "Ga64N98Ti50", "electron_barrier_eV": 0.66, "hole_barrier_eV": 2.49, "interface_energy_J_per_m2": -0.3, "rough_electron_barrier_at_the_opposite_face_eV": 1.02, "k_mesh": [4, 2, 1], "largest_force_eV_per_angstrom": 0.222, "relaxation_settled": true, "thickest_mixed_layer_angstrom": 2.3, "contact_atoms": 75, "contact_atoms_over_3.6_angstrom_from_the_semiconductors": 31, "structure_from_the_learned_potential": {"lattice_angstrom": [[6.377, 0.0, 0.0], [0.0, 11.045, 0.0], [2.861, 1.997, 35.033]], "species": ["N", "N", "N", "N", "Ti", "Ti", "Ti", "Ti", "N", "N", "N", "N", "Ti", "Ti", "Ti", "Ti", "N", "N", "N", "N", "Ti", "Ti", "Ti", "Ti", "N", "N", "N", "Ti", "Ti", "N", "Ga", "N", "Ga", "Ga", "N", "N", "Ga", "Ga", "Ga", "N", "N", "N", "N", "Ga", "Ga", "Ga", "Ga", "Ga", "Ga", "Ga", "Ga", "Ga", "Ga", "N", "N", "N", "N", "N", "N", "N", "N", "Ga", "Ga", "Ga", "Ga", "Ga", "Ga", "Ga", "Ga", "N", "N", "N", "N", "N", "N", "N", "N", "Ga", "Ga", "Ga", "Ga", "Ga", "Ga", "Ga", "Ga", "N", "N", "N", "N", "N", "N", "N", "N", "Ga", "Ga", "Ga", "Ga", "Ga", "Ga", "Ga", "Ga", "N", "N", "N", "N", "N", "N", "N", "N", "Ga", "Ga", "Ga", "Ga", "Ga", "Ga", "Ga", "Ga", "N", "N", "N", "N", "N", "N", "N", "N", "Ga", "Ga", "Ga", "Ga", "Ga", "Ga", "Ga", "Ga", "N", "N", "N", "N", "N", "N", "N", "N", "Ga", "Ga", "Ga", "Ga", "Ga", "Ga", "Ga", "Ga", "N", "N", "N", "N", "N", "N", "N", "N", "Ti", "Ti", "Ti", "Ti", "N", "N", "N", "Ti", "Ti", "Ti", "Ti", "N", "N", "N", "N", "Ti", "Ti", "Ti", "Ti", "N", "N", "Ti", "Ti", "Ti", "Ti", "N", "N", "Ti", "Ti", "Ti", "Ti", "N", "N", "Ti", "Ti", "Ti", "Ti", "N", "N", "Ti", "Ti", "Ti", "Ti", "N", "N", "Ti", "Ti", "Ti", "Ti", "N", "N", "Ti", "Ti", "Ti", "Ti"], "cartesian_positions_angstrom": [[4.78, 4.411, -13.607], [1.593, 4.41, -13.607], [1.61, 10.035, -13.538], [4.765, 10.036, -13.539], [1.63, 0.964, -13.154], [4.743, 0.964, -13.152], [3.185, 5.728, -12.809], [-0.003, 5.728, -12.793], [3.187, 7.735, -12.651], [-0.003, 7.767, -12.57], [0.0, 2.238, -12.392], [3.187, 2.276, -12.249], [3.188, 9.706, -12.078], [-0.002, 9.811, -12.006], [4.785, 3.578, -11.641], [1.587, 3.576, -11.641], [4.787, 5.598, -11.302], [1.586, 5.598, -11.303], [1.534, 11.126, -11.21], [4.843, 11.126, -11.209], [1.491, 7.638, -10.975], [4.88, 7.636, -10.975], [-0.0, 1.315, -10.725], [3.188, 0.947, -10.597], [-0.001, 8.719, -10.169], [3.186, 8.268, -10.162], [-0.004, 3.294, -10.05], [3.184, 5.557, -9.982], [-0.002, 5.282, -9.974], [3.184, 11.023, -8.854], [3.189, 3.495, -8.342], [6.374, -0.069, -7.543], [3.186, 9.065, -8.422], [-0.003, 9.144, -8.267], [3.188, 5.473, -7.579], [6.375, 5.369, -7.55], [6.374, 3.385, -8.055], [1.798, 0.704, -7.673], [4.562, 0.696, -7.654], [4.767, 8.322, -7.492], [1.605, 8.322, -7.494], [4.724, 2.63, -7.447], [1.648, 2.632, -7.447], [1.562, 6.468, -8.11], [4.814, 6.469, -8.111], [0.0, 5.508, -5.529], [1.609, 8.303, -5.534], [0.001, -0.035, -5.458], [1.608, 2.765, -5.477], [3.188, 5.513, -5.564], [4.767, 8.303, -5.534], [3.19, 0.011, -5.531], [4.77, 2.766, -5.476], [4.78, 6.44, -4.926], [6.376, 9.18, -4.882], [4.806, 0.927, -4.852], [6.377, 3.681, -4.895], [1.596, 6.441, -4.926], [3.188, 9.213, -4.872], [1.575, 0.925, -4.854], [3.188, 3.694, -4.88], [4.783, 6.443, -2.917], [6.377, 9.204, -2.917], [4.783, 0.92, -2.917], [6.377, 3.682, -2.917], [1.594, 6.443, -2.917], [3.188, 9.204, -2.917], [1.594, 0.92, -2.917], [3.188, 3.682, -2.917], [0.0, 5.522, -2.277], [1.594, 8.284, -2.277], [0.0, 0.0, -2.277], [1.594, 2.761, -2.277], [3.188, 5.522, -2.277], [4.783, 8.284, -2.277], [3.188, 0.0, -2.277], [4.783, 2.761, -2.277], [0.0, 5.522, -0.32], [1.594, 8.284, -0.32], [0.0, 0.0, -0.32], [1.594, 2.761, -0.32], [3.188, 5.522, -0.32], [4.783, 8.284, -0.32], [3.188, 0.0, -0.32], [4.783, 2.761, -0.32], [4.783, 6.443, 0.32], [6.377, 9.204, 0.32], [4.783, 0.92, 0.32], [6.377, 3.682, 0.32], [1.594, 6.443, 0.32], [3.188, 9.204, 0.32], [1.594, 0.92, 0.32], [3.188, 3.682, 0.32], [4.783, 6.443, 2.277], [6.377, 9.204, 2.277], [4.783, 0.92, 2.277], [6.377, 3.682, 2.277], [1.594, 6.443, 2.277], [3.188, 9.204, 2.277], [1.594, 0.92, 2.277], [3.188, 3.682, 2.277], [0.0, 5.522, 2.917], [1.594, 8.284, 2.917], [0.0, 0.0, 2.917], [1.594, 2.761, 2.917], [3.188, 5.522, 2.917], [4.783, 8.284, 2.917], [3.188, 0.0, 2.917], [4.783, 2.761, 2.917], [-0.002, 5.531, 4.87], [1.605, 8.278, 4.86], [0.003, 0.0, 4.857], [1.587, 2.77, 4.857], [3.185, 5.529, 4.871], [4.792, 8.28, 4.86], [3.191, 0.0, 4.864], [4.777, 2.77, 4.857], [4.778, 6.445, 5.529], [6.388, 9.2, 5.503], [4.788, 0.93, 5.496], [6.368, 3.686, 5.513], [1.591, 6.445, 5.535], [3.2, 9.198, 5.506], [1.592, 0.93, 5.497], [3.179, 3.684, 5.515], [1.583, 0.949, 7.43], [4.788, 0.948, 7.428], [0.036, 9.177, 7.437], [6.349, 3.692, 7.452], [3.161, 3.686, 7.454], [3.222, 9.181, 7.445], [4.78, 6.449, 7.48], [1.589, 6.453, 7.491], [3.186, 0.014, 8.005], [-0.003, 11.035, 8.052], [4.829, 8.289, 8.14], [1.632, 8.297, 8.149], [1.559, 2.775, 8.125], [4.754, 2.774, 8.123], [6.365, 5.517, 8.125], [3.182, 5.516, 8.125], [3.225, 10.973, 9.88], [0.028, 10.913, 9.94], [6.321, 5.493, 10.059], [4.697, 2.832, 10.067], [1.494, 2.833, 10.069], [3.141, 5.482, 10.055], [4.897, 8.318, 10.106], [1.718, 8.325, 10.122], [3.344, 9.293, 10.701], [1.549, 6.425, 10.663], [1.563, 0.897, 10.663], [4.761, 0.902, 10.664], [4.746, 6.444, 10.707], [3.089, 3.673, 10.806], [0.132, 9.221, 10.851], [6.274, 3.692, 10.817], [2.92, 1.289, 12.18], [6.12, 1.286, 12.193], [1.424, 6.514, 12.624], [4.359, 6.456, 12.636], [2.764, 7.975, 12.817], [4.549, 2.431, 12.886], [1.356, 2.447, 12.89], [4.146, 9.406, 12.999], [2.963, 3.731, 13.074], [6.118, 3.75, 13.078], [1.204, 9.482, 13.12], [2.837, 10.975, 13.601], [6.081, 0.01, 13.631], [6.063, 5.723, 13.672], [2.856, 5.598, 13.86], [5.998, 7.561, 14.621], [1.312, 1.363, 14.603], [4.511, 1.367, 14.608], [2.847, 7.521, 14.763], [4.42, 8.9, 15.044], [1.234, 8.906, 15.061], [4.492, 5.209, 15.191], [1.241, 5.212, 15.189], [6.021, 10.204, 15.525], [2.859, 10.209, 15.561], [6.068, 1.191, 16.053], [2.88, 1.19, 16.043], [6.065, 3.162, 16.523], [2.877, 3.155, 16.525], [4.448, 8.106, 16.945], [1.235, 8.107, 16.938], [4.458, 4.441, 17.088], [1.279, 4.44, 17.087], [4.46, 0.811, 17.398], [1.271, 0.813, 17.399], [6.05, 5.734, 17.638], [2.858, 5.741, 17.633], [6.038, 7.689, 18.284], [2.849, 7.699, 18.282], [6.045, 9.699, 18.698], [2.857, 9.703, 18.698], [4.468, 3.55, 18.954], [1.263, 3.548, 18.954], [4.454, -0.101, 19.178], [1.263, -0.101, 19.177], [4.447, 7.327, 19.619], [1.264, 7.328, 19.618], [6.049, 1.176, 20.002], [2.86, 1.175, 20.004], [6.052, 3.181, 20.31], [2.864, 3.172, 20.263], [6.048, 5.167, 20.911], [2.86, 5.164, 20.86], [4.443, 10.057, 21.113], [1.276, 10.057, 21.112]]}, "structure_relaxed_in_r2scan": {"lattice_angstrom": [[6.377, 0.0, 0.0], [0.0, 11.045, 0.0], [2.794, 2.063, 34.974]], "species": ["N", "N", "N", "N", "Ti", "Ti", "Ti", "Ti", "N", "N", "N", "N", "Ti", "Ti", "Ti", "Ti", "N", "N", "N", "N", "Ti", "Ti", "Ti", "Ti", "N", "N", "N", "Ti", "Ti", "N", "Ga", "N", "Ga", "Ga", "N", "N", "Ga", "Ga", "Ga", "N", "N", "N", "N", "Ga", "Ga", "Ga", "Ga", "Ga", "Ga", "Ga", "Ga", "Ga", "Ga", "N", "N", "N", "N", "N", "N", "N", "N", "Ga", "Ga", "Ga", "Ga", "Ga", "Ga", "Ga", "Ga", "N", "N", "N", "N", "N", "N", "N", "N", "Ga", "Ga", "Ga", "Ga", "Ga", "Ga", "Ga", "Ga", "N", "N", "N", "N", "N", "N", "N", "N", "Ga", "Ga", "Ga", "Ga", "Ga", "Ga", "Ga", "Ga", "N", "N", "N", "N", "N", "N", "N", "N", "Ga", "Ga", "Ga", "Ga", "Ga", "Ga", "Ga", "Ga", "N", "N", "N", "N", "N", "N", "N", "N", "Ga", "Ga", "Ga", "Ga", "Ga", "Ga", "Ga", "Ga", "N", "N", "N", "N", "N", "N", "N", "N", "Ga", "Ga", "Ga", "Ga", "Ga", "Ga", "Ga", "Ga", "N", "N", "N", "N", "N", "N", "N", "N", "Ti", "Ti", "Ti", "Ti", "N", "N", "N", "Ti", "Ti", "Ti", "Ti", "N", "N", "N", "N", "Ti", "Ti", "Ti", "Ti", "N", "N", "Ti", "Ti", "Ti", "Ti", "N", "N", "Ti", "Ti", "Ti", "Ti", "N", "N", "Ti", "Ti", "Ti", "Ti", "N", "N", "Ti", "Ti", "Ti", "Ti", "N", "N", "Ti", "Ti", "Ti", "Ti", "N", "N", "Ti", "Ti", "Ti", "Ti"], "cartesian_positions_angstrom": [[4.783, 4.515, -13.499], [1.595, 4.515, -13.497], [1.605, 10.137, -13.464], [4.775, 10.136, -13.464], [1.604, 1.064, -13.073], [4.779, 1.062, -13.076], [3.189, 5.827, -12.717], [0.001, 5.864, -12.728], [3.189, 7.849, -12.509], [0.0, 7.876, -12.49], [0.001, 2.315, -12.286], [3.19, 2.402, -12.142], [3.191, 9.84, -11.973], [0.001, 9.892, -11.933], [4.823, 3.648, -11.587], [1.556, 3.649, -11.584], [4.802, 5.711, -11.196], [1.574, 5.711, -11.196], [1.607, 11.183, -11.156], [4.776, 11.184, -11.157], [1.553, 7.748, -10.891], [4.826, 7.75, -10.892], [0.002, 1.351, -10.557], [3.19, 1.193, -10.576], [0.001, 8.758, -10.093], [3.19, 8.54, -10.033], [0.001, 3.458, -10.001], [3.189, 5.607, -9.886], [-0.001, 5.389, -9.94], [3.192, 10.991, -7.544], [3.189, 3.528, -8.262], [6.376, 0.002, -7.542], [3.188, 9.147, -8.169], [0.0, 9.211, -8.193], [3.188, 5.53, -7.583], [6.377, 5.46, -7.518], [6.378, 3.513, -7.998], [1.618, 0.968, -8.219], [4.758, 0.968, -8.214], [4.802, 8.339, -7.408], [1.574, 8.338, -7.408], [4.752, 2.759, -7.376], [1.627, 2.759, -7.374], [1.554, 6.55, -8.064], [4.823, 6.55, -8.064], [-0.0, 5.506, -5.508], [1.588, 8.312, -5.486], [-0.0, 0.009, -5.562], [1.611, 2.757, -5.469], [3.188, 5.512, -5.56], [4.788, 8.312, -5.486], [3.187, -0.009, -5.548], [4.765, 2.756, -5.469], [4.78, 6.44, -4.898], [6.376, 9.225, -4.854], [4.779, 0.908, -4.876], [6.376, 3.681, -4.859], [1.596, 6.44, -4.898], [3.188, 9.208, -4.854], [1.596, 0.909, -4.875], [3.188, 3.705, -4.852], [4.783, 6.443, -2.917], [6.377, 9.204, -2.917], [4.783, 0.92, -2.917], [6.377, 3.682, -2.917], [1.594, 6.443, -2.917], [3.188, 9.204, -2.917], [1.594, 0.92, -2.917], [3.188, 3.682, -2.917], [0.0, 5.522, -2.277], [1.594, 8.284, -2.277], [0.0, 0.0, -2.277], [1.594, 2.761, -2.277], [3.188, 5.522, -2.277], [4.783, 8.284, -2.277], [3.188, 0.0, -2.277], [4.783, 2.761, -2.277], [0.0, 5.522, -0.32], [1.594, 8.284, -0.32], [0.0, 0.0, -0.32], [1.594, 2.761, -0.32], [3.188, 5.522, -0.32], [4.783, 8.284, -0.32], [3.188, 0.0, -0.32], [4.783, 2.761, -0.32], [4.783, 6.443, 0.32], [6.377, 9.204, 0.32], [4.783, 0.92, 0.32], [6.377, 3.682, 0.32], [1.594, 6.443, 0.32], [3.188, 9.204, 0.32], [1.594, 0.92, 0.32], [3.188, 3.682, 0.32], [4.783, 6.443, 2.277], [6.377, 9.204, 2.277], [4.783, 0.92, 2.277], [6.377, 3.682, 2.277], [1.594, 6.443, 2.277], [3.188, 9.204, 2.277], [1.594, 0.92, 2.277], [3.188, 3.682, 2.277], [0.0, 5.522, 2.917], [1.594, 8.284, 2.917], [0.0, 0.0, 2.917], [1.594, 2.761, 2.917], [3.188, 5.522, 2.917], [4.783, 8.284, 2.917], [3.188, 0.0, 2.917], [4.783, 2.761, 2.917], [-0.002, 5.529, 4.875], [1.607, 8.276, 4.869], [0.004, -0.004, 4.865], [1.586, 2.766, 4.863], [3.185, 5.528, 4.875], [4.794, 8.277, 4.869], [3.192, -0.004, 4.87], [4.775, 2.766, 4.862], [4.78, 6.442, 5.527], [6.392, 9.197, 5.504], [4.788, 0.925, 5.491], [6.367, 3.686, 5.502], [1.592, 6.443, 5.533], [3.203, 9.196, 5.51], [1.594, 0.925, 5.493], [3.178, 3.684, 5.503], [1.588, 0.931, 7.437], [4.789, 0.932, 7.435], [0.043, 9.173, 7.452], [6.347, 3.687, 7.45], [3.159, 3.682, 7.45], [3.23, 9.175, 7.463], [4.782, 6.445, 7.49], [1.592, 6.448, 7.501], [3.19, 0.0, 8.019], [0.001, 11.029, 8.053], [4.838, 8.282, 8.139], [1.641, 8.288, 8.153], [1.558, 2.765, 8.088], [4.75, 2.766, 8.087], [6.369, 5.513, 8.118], [3.185, 5.511, 8.12], [3.233, 10.978, 9.921], [0.031, 10.928, 9.967], [6.316, 5.463, 10.076], [4.683, 2.822, 10.047], [1.481, 2.821, 10.046], [3.137, 5.457, 10.074], [4.928, 8.31, 10.131], [1.734, 8.324, 10.151], [3.372, 9.274, 10.711], [1.549, 6.409, 10.681], [1.581, 0.905, 10.632], [4.777, 0.914, 10.633], [4.743, 6.431, 10.71], [3.071, 3.643, 10.779], [0.153, 9.228, 10.854], [6.26, 3.661, 10.777], [2.85, 1.386, 12.19], [6.058, 1.385, 12.201], [1.331, 6.565, 12.63], [4.358, 6.428, 12.646], [2.608, 8.058, 12.836], [4.497, 2.487, 12.894], [1.295, 2.512, 12.893], [3.959, 9.417, 12.961], [2.917, 3.777, 13.184], [6.063, 3.784, 13.224], [1.057, 9.578, 13.131], [2.72, 11.001, 13.539], [6.018, 0.087, 13.612], [6.022, 5.797, 13.701], [2.801, 5.686, 13.861], [5.906, 7.64, 14.634], [1.252, 1.475, 14.629], [4.47, 1.488, 14.65], [2.783, 7.578, 14.772], [4.334, 8.972, 15.02], [1.146, 8.971, 15.059], [4.428, 5.246, 15.222], [1.192, 5.239, 15.208], [5.927, 10.273, 15.497], [2.784, 10.258, 15.526], [6.008, 1.215, 16.089], [2.819, 1.222, 16.052], [6.005, 3.196, 16.573], [2.809, 3.194, 16.572], [4.375, 8.245, 16.96], [1.163, 8.246, 16.954], [4.401, 4.499, 17.12], [1.213, 4.502, 17.114], [4.379, 0.824, 17.428], [1.22, 0.836, 17.432], [5.991, 5.832, 17.613], [2.793, 5.832, 17.604], [5.968, 7.777, 18.301], [2.784, 7.781, 18.298], [5.976, 9.762, 18.812], [2.788, 9.768, 18.799], [4.394, 3.719, 19.024], [1.205, 3.716, 19.024], [4.388, 0.014, 19.24], [1.198, 0.016, 19.239], [4.389, 7.394, 19.621], [1.192, 7.392, 19.618], [5.985, 1.346, 19.992], [2.799, 1.332, 19.988], [5.989, 3.353, 20.36], [2.798, 3.342, 20.31], [5.983, 5.335, 20.96], [2.797, 5.346, 20.942], [4.389, 10.241, 21.186], [1.2, 10.243, 21.185]]}}], "notes_on_the_results": {"notes": ["in all of its cells the two crystals have mixed, so the interface isn't abrupt: the barrier there is that of the mixed layer found, and not of the contact's own crystal and face, and the interface energy includes the heat of that reaction, as far as this thin cell and short search let it go", "the search could add or remove atoms at the chemical potentials given, as if from a reservoir, and the interface energy includes what that gained; had the two crystals been their only source, with pure elements left over, the same cells would give 0.41 J/m², or less if those elements reacted in turn"]}, "run_times": ["structure search with the learned potential PET-MAD, 3 runs (166 to 212 atoms): 507 to 1,213 s each on 16 vCPUs (AMD EPYC, Intel Xeon).", "r²SCAN relaxation in our DFT code, 2 runs (206 to 212 atoms): 463 to 963 s each on 16 vCPUs (AMD EPYC).", "r²SCAN single point in our DFT code (206 atoms): 1,372 s on 16 vCPUs (AMD EPYC).", "r²SCAN single point in our DFT code (212 atoms): 190 s on 16 vCPUs (AMD EPYC)."]}